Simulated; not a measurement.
{"formula": "TaPt12Sn3", "space_group": "P4/mmm", "property": "optical response and colour of a metal", "method": {"name": "r²SCAN", "program": "dft", "known_error": "In our tests on 21 metals, its reflectance near 633 nm missed the measured one by 4 percentage points in the median, but by 19 to 28 in copper, TiN and AuAl₂, and in an earlier test by 38 in VN."}, "notes": ["The spectrum is that of independent particles, without local fields or spin–orbit coupling. The free electrons' damping isn't calculated, but taken as 0.1 eV. The transitions between bands are smeared by 0.1 eV, and their lifetimes, which would smooth peaks and dips, are left out.", "A reflectance is a flat surface's at normal incidence, and the colour is that of its mirror reflection in daylight. They and ε are means over polarisations. The film is free-standing and has that mean ε, and the sunlight is AM1.5G. The sphere is far smaller than the wavelength, and a value for a range is a mean over photon energy.", "The lowest plasmon is taken as the first energy at which ε₁ rises through zero with an ε₂ under 2, or under 5 if that zero is sharp. The strongest peak of energy loss can lie far higher. Over 8 eV ε₁ often grazes zero, so the plasmon can be many eV wide, and another zero could have counted. Its energy hasn't been tested against measurement."], "values": {"unscreened_plasma_energy_of_free_electrons_eV": 2.26, "least_unscreened_plasma_energy_over_polarisations_eV": 1.76, "polarisation_of_plasmon_and_onset": "across c", "lowest_plasmon_eV": 22.85, "interband_onset_eV": null, "reflectance_percent": {"450 nm": 58, "550 nm": 61, "633 nm": 58, "650 nm": 59}, "permittivity_at_633_nm": {"ε1": 14, "ε2": 35}, "interband_ε2": {"0.5 eV": 24, "0.75 eV": 17, "1 eV": 22, "1.25 eV": 29, "1.5 eV": 25, "2 eV": 34, "3 eV": 22, "5 eV": 8.9}, "colour_CIELAB": {"L*": 82, "a*": -2, "b*": 1, "C*": 3}, "sunlight_absorbed_by_an_opaque_piece_percent": 44, "daylight_through_a_10_nm_film_percent": 11, "width_of_hyperbolic_range_eV": 0.0, "absorption_of_a_small_sphere_in_water_um2_per_um3": {"400 to 700 nm": 8.7, "700 to 1350 nm": 2.4}, "mean_interband_ε2_from_800_to_2500_nm": 23}, "structure": {"cell": {"a": 4.008, "c": 16.116}, "sites": [["Ta", "1a", 0, 0, 0], ["Pt", "1c", 0.5, 0.5, 0], ["Pt", "1d", 0.5, 0.5, 0.5], ["Pt", "2h", 0.5, 0.5, 0.2453], ["Pt", "4i", 0, 0.5, 0.1177], ["Pt", "4i", 0, 0.5, 0.3739], ["Sn", "1b", 0, 0, 0.5], ["Sn", "2g", 0, 0, 0.2523]], "relaxed_in": "r²SCAN", "starting_structure": "a calculated one from the Alexandria database"}, "ground_state": {"method": "r²SCAN", "program": "dft", "energy_above_hull_meV_per_atom": 9, "magnetic_order": "none"}, "notes_on_the_results": {"notes": ["The free electrons' plasma energy is 2.26 eV (2.5 across c and 1.8 along c). The plasmon is given for light polarised across c, where the crystal conducts best. That polarisation's ε₁ first rises through zero at 0.37 eV, but with an ε₂ of 28 that is too damped to count as a plasmon. The lowest zero that is sharp, or has little loss, is the plasmon at 22.85 eV.", "Up to 8 eV, the mean ε₂ of the transitions between bands has a local peak of 38 at 2.2 eV. For light polarised across c, the ε₂ of the transitions between bands is already over 1 at 0.3 eV, the lowest energy that is looked at, so no onset is given. A clear window, in which it stays under 1 just above the plasmon, is looked for only where the plasmon lies under 5 eV.", "At 633 nm, depending on the polarisation, it reflects 59% across c and 56% along c, a contrast of 3 points.", "The absorption of a small sphere of it in water has no strong, clear peak between 0.5 and 5 eV, but rises to 57 μm² per μm³ by 5 eV. The sphere's plasmon needs ε₁ near −3.5 and a small ε₂.", "From 2.55 eV to 3.03 eV, ε₁ is negative for one polarisation and positive for another, and that is the widest of several such stretches. But to count as hyperbolic it has to be larger in size than ε₂ in both, and no such range is 0.05 eV wide. Within that stretch it comes nearest at 2.84 eV, where ε is −3.3 + 24i across c and 2.4 + 21i along c."]}, "run_times": {"this_property": ["r²SCAN single point with independent-particle optics (16 atoms, 256 k-points, 128-point k-mesh for the optics, 282 bands, k·p interpolation between the k-points): 6.7 min on 4 vCPUs (Intel Xeon)."]}}